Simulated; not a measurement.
{"formula": "Cu2CdSnS4", "space_group": "I-42m", "property": "point defect", "of": {"defect": "Cu on Sn's site"}, "method": {"name": "r²SCAN supercell at one k-point, searched from several starting structures in PBEsol, corrected for its size, and set against HSE06's band edges, with the energies of the states that are stable or nearly so from a larger supercell of 128 atoms", "program": "VASP 6.6.1, with our DFT code for the band edges and the permittivity, and pydefect 0.10.1 for the correction", "known_error": "This sort of defect wasn't checked systematically, but donors' levels deeper than 0.1 eV were 0.4 eV from measured ones on average, and anion vacancies' 0.6 eV; formation energies were 0.5 eV off for Schottky and Frenkel pairs, nearly all in halides, and a like calculation of neutral oxygen vacancies was 0.8 eV off; those tests had no larger supercell."}, "notes": ["Charges from +1 to −3 were calculated, in a supercell of 48 atoms whose images lie 10.4 Å apart. There, at one mean-value k-point, away from Γ, VASP relaxed 16 defect structures with PBEsol, and then, with r²SCAN, the best at each charge that the defect held. A relaxation stops, often at its first step in the second functional, once it is predicted to gain under 4 meV more in the first or 8 meV in the second, and that gain is counted. One that runs out of steps may have up to 50 meV left. The size correction (after Kumagai and Oba) uses a static permittivity of 11.6 to 11.7 by axis, from our DFT code's perturbation theory with r²SCAN. That functional gives this crystal a direct gap of only 0.29 eV, so the permittivity is a rough one, from a coarse k-mesh that avoids the points of high symmetry.", "Where Cu has a partly filled d or f shell, its levels are less sure, since r²SCAN misplaces such a shell.", "The remaining notes are on the crystal's structure and ground state.", "r²SCAN puts Cu's and Ag's filled d levels too high, so such a compound's gap is typically 0.6 to 1.1 eV too narrow, and can close."], "caution": "Some of these results are doubtful; see the notes after them.", "values": {"host_band_gap_eV": 1.06, "stable_charges": null, "transition_levels": [{"charges": "0/-1", "above_valence_band_eV": null, "below_conduction_band_eV": null}], "formation_energy_with_fermi_level_at_valence_band_top_eV": {"0": null, "-1": null, "-3": 4.96}, "formation_energy_with_fermi_level_in_mid_gap_eV": null, "growth_for_these_energies": {"favours_the_defect": "most", "chemical_potentials_from_elements_at_0_K_eV": {"Cu": 0.0, "Sn": -0.14}, "in_equilibrium_with": ["the phases into which the crystal would decompose, in its place", "solid CdS from the Materials Project", "solid Cu₃SnS₄ from Alexandria"]}, "unpaired_electrons": {"0": 1, "-1": 2}}, "structure": {"cell": {"a": 5.582, "c": 10.882}, "sites": [["Cu", "4d", 0, 0.5, 0.25], ["Cd", "2a", 0, 0, 0], ["Sn", "2b", 0, 0, 0.5], ["S", "8i", 0.2416, 0.2416, 0.3603]], "relaxed_in": "r²SCAN", "starting_structure": "a calculated one from the Materials Project"}, "ground_state": {"method": "r²SCAN", "program": "our DFT code", "energy_above_hull_meV_per_atom": 6, "magnetic_order": "none"}, "notes_on_the_results": {"notes": ["Aligned by the mean electrostatic potential, HSE06's valence-band top lies 0.64 eV below r²SCAN's, and its conduction-band bottom 0.13 eV above r²SCAN's, whose gap is 0.30 eV with the supercell's settings. These values leave out spin–orbit coupling, which narrows the ground state's gap by 0.03 eV. Unless it is said below, a deep level stays put while those edges move, so its depth changes by that edge's shift.", "With r²SCAN, VASP also relaxed the states that are stable or nearly so in a larger supercell, of 128 atoms whose images lie 15.6 Å apart, and corrected them likewise. That changed their energies by −0.08 eV at +1, +0.07 eV at 0, +0.06 eV at −1 and 0.00 eV at −2. The results include those changes, while the structures and any other state's energy are the first cell's. Counting from the valence-band top, the first cell alone gave (0/−1) at 0.15 eV. Not all of that is settled.", "At a charge of 0 the hole has a wide orbital made of the band's own states, so that hole's energy is counted from the valence-band top, and moves with it from r²SCAN to HSE06. It isn't clear whether one of its orbitals shifts with a band edge from r²SCAN to HSE06, which leaves its acceptor level (between 0.15 and 0.78 eV above the valence-band top) unsettled.", "At a charge of −1, with two unpaired electrons, it has 4 S at 2.29 Å, where Sn had 4 S at 2.44 Å. At a charge of 0, with one unpaired electron and 30% of the atoms' spin on one Cu and one S, it has 4 S at 2.28 Å, where Sn had 4 S at 2.44 Å.", "These energies put the crystal 6 meV per atom above its competing phases of other formulas, which is within the functional's error, so it is taken as level with them, which narrows the chemical potentials' range or fixes them.", "This method gives each carrier all of its band edge's move from r²SCAN to HSE06, or none of it, though a carrier may really take a part. Carriers that several atoms near the defect share, or that spread widely only in the larger supercell, are given none, which may leave the calculated state too low at a charge of +1, 0, −1 and −2. Carriers in a wide orbital are given all of it, which raises the calculated state by 1.3 eV at a charge of +1, and may be too much. So the energy at a charge of +1, 0, −1 or −2 turns on that, and isn't settled. That leaves the list of stable charges, the formation energy in mid-gap and the level (0/−1) unsettled.", "These numbers aren't settled, and are only for information. The charges that came out stable are 0 and −1. With the Fermi level at the valence-band top, the formation energy came out at 1.98 eV at a charge of +1, 1.86 eV at 0, 2.01 eV at −1 and 3.17 eV at −2. Counted from the valence-band top, the runs put the level (0/−1) at 0.15 eV. In mid-gap the formation energy came out at 1.48 eV.", "The size correction reaches 2.1 eV in the first supercell, so the energy at a charge of −3 is less sure. Each charge's spin was chosen in PBEsol, at a k-point that splits degenerate levels, so a higher one may be the true one. Only the nearest neighbours are listed, so longer bonds may be left out."]}, "run_times": {"this_property": ["Our DFT code, HSE06 single point with band energies (8 atoms, 5×5×5 k-mesh, bands at 2 k-points): 56 s on 16 vCPUs (AMD EPYC).", "Our DFT code, r²SCAN single point with band energies (8 atoms, 147 k-points, bands at 4 k-points): 10 s on 4 vCPUs (AMD EPYC).", "Our DFT code, r²SCAN DFPT permittivity and Born charges with their ground state (8 atoms, 75 k-points): 9.0 min on 4 vCPUs (AMD EPYC).", "Our DFT code, r²SCAN DFPT Γ-point phonons with their ground state (8 atoms, 75 k-points): 8.0 min on 16 vCPUs (AMD EPYC).", "pydefect, finite-size charge corrections, 20 runs: 2 to 3 s each on 4 vCPUs (AMD EPYC), summing to 45 s.", "Its runs, timed or not, include those on the perfect crystal, and any on an element, but not those behind its hull of competing phases."]}}